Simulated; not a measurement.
{"fragment": "SiF2N(CH3)2", "formula": "SiC2H6NF2", "face": "NiSi(111)", "about": "Part of a network of reactions for the thermal atomic layer deposition of NiSi on itself. The slab was cut from the crystal at rev-vdW-DF2's lattice (a = 5.156, b = 3.364, c = 5.600 Å), and is 8.2 Å thick, with its lowest 57% of atoms held and Ni and Si outermost. In rev-vdW-DF2 it had the lowest surface energy, by only 1 to 3%, of 39 endings of 9 low-index faces that aren't polar, each in its smallest cell, at chemical potentials midway between those of the film's equilibria with its two neighbouring solids. In rev-vdW-DF2's tests of this slab with Cl, CO and an adatom, a finer k-mesh than the energies' moved an energy of adsorption by up to 0.01 eV (0.8%), a wider cell (where the site was the same) by 0.009 eV (0.7%), and more held layers by 0.03 eV (2.3%), where the percentages are of those energies' mean size.", "method": "Plane-wave PAW DFT. rev-vdW-DF2 made the structures and vibrations, from starts that learned potentials proposed, and r²SCAN+rVV10, optB88-vdW and RPBE are single points on those structures. optB88-vdW is close kin to rev-vdW-DF2, so their agreement shows little, and RPBE has no dispersion, so it binds large fragments too weakly. A star marks what is adsorbed. Each fragment is alone in its cell on a clean face, where a film that grows is crowded and rough. Energies are electronic, with no zero-point energy unless they say so. The slab is Ni42Si48, with its lowest 51 atoms held, in a cell of 1.16 nm² by 25 Å, with a dipole correction. Its k-mesh is 2×2 shifted for structures and 3×3 shifted for energies, which are extrapolated from a Gaussian smearing of 0.2 eV. Each energy had a search for lower electronic states. rev-vdW-DF2's also tested for a magnet, and the other methods have spin only where it found one. Free molecules and solids were relaxed in rev-vdW-DF2 too, in cells and meshes of their own, and each method has one cutoff for them and the slab. Atoms count as bonded within 1.22 times the sum of their covalent radii plus 0.1 Å, and hollows of different stacking aren't told apart. Wavenumbers are with the slab held still, so by the reduced mass the stretch of a bond to one of its atoms is too low, by up to about half where that atom is much the lighter.", "search": "The learned potential PET-MAD relaxed 112 starts, which were made by docking it at random sites. It then tried 96 changes to the lowest. Another learned potential relaxed 144 more starts. DFT relaxed 5 of the proposed structures.", "known_errors": ["Against 9 binding energies of H, O and small molecules on Ru, Rh and Ir, derived from measurements, the mean absolute error was 0.33 eV (29% of the mean size) in rev-vdW-DF2, 0.49 (43%) in r²SCAN+rVV10, 0.33 (29%) in optB88-vdW and 0.29 (25%) in RPBE. In rev-vdW-DF2, all of them were too strong. RPBE's error is mostly that of NH₃ and two alkanes, which it binds too weakly or not at all. In rev-vdW-DF2, 7 differences between them of over 0.2 eV (0.61 on average) were 25% off, and 100% had the right sign. So rev-vdW-DF2 missed our pass mark (0.2 eV and 25%, with differences under 50% off and 85% right in sign). Trends between faces are barely tested. No measured case had a halogen, a precursor or a large ligand, or was on Mo or a compound.", "A random 75 early fragments were searched again, about three times as hard and from another seed. In rev-vdW-DF2 that found a state over 0.1 eV lower (3% of a mean formation energy) in 6 of them, by at most 0.8 eV. The larger ones among them had had about 50 to 65 starts on PET-MAD, where later ones have 112."], "first_starts_that_became_something_else_on_PET-MAD": {"SiFN(CH3)2* + F*": 9, "N(CH3)2* + SiF2*": 1, "SiN(CH3)2* + 2 F*": 1}, "formation_energy_eV": {"reaction": "2 CH4(g) + NH3(g) + SiH4(g) + 2 HF(g) → SiF2N(CH3)2* + 5.5 H2(g)", "rev-vdW-DF2": -2.78, "r²SCAN+rVV10": -2.95, "optB88-vdW": -2.92, "RPBE": -0.94, "range": "2.01 eV, 84% of their mean size (0.17 eV without RPBE)", "signs": "agree"}, "in_rev-vdW-DF2": {"bonded": "N to 1 Si; Si to 1 Ni and 1 Si", "bonds_to_the_slab_Å": {"N5–Si(s)": [1.96], "Si10–Ni(s)": [2.19], "Si10–Si(s)": [2.74]}, "own_bonds_Å": {"C1–N5": 1.49, "N5–C6": 1.49, "N5–Si10": 1.9, "Si10–F11": 1.61, "Si10–F12": 1.62}, "bader_charge_e": -0.2, "bader_charges_e": {"C1": 0.28, "N5": -1.51, "C6": 0.28, "Si10": 2.26, "F11": -0.86, "F12": -0.86}, "work_function_eV": {"clean": 4.92, "with_it": 4.48}, "d_band_centre_of_the_bonded_atoms_when_clean_eV": -2.02, "largest_move_of_a_slab_atom_Å": 0.12, "poses_and_their_eV_above_it_on_the_structures_mesh": [["N to 1 Si; Si to 1 Ni and 1 Si", 0.0], ["N to 1 Si; Si to 1 Ni and 1 Si", 0.22], ["N to 1 Si; Si to 1 Si", 0.25], ["N to 1 Si; Si to 1 Si", 0.35]], "structure_Å": "C1 0.00 0.00 2.67; H2 -0.01 -0.21 3.75; H3 1.02 -0.11 2.29; H4 -0.34 1.03 2.48; N5 -0.91 -0.96 1.98; C6 -2.29 -0.76 2.50; H7 -2.97 -1.53 2.09; H8 -2.29 -0.85 3.59; H9 -2.66 0.23 2.20; Si10 -0.32 -2.77 2.00; F11 -1.35 -3.44 3.05; F12 1.03 -2.65 2.87; Si(s) -0.76 -0.93 0.02; Ni(s) -0.19 -3.23 -0.13"}, "run_times": ["a search for a fragment's poses with the learned potential PET-MAD (102 atoms): 865 s on 16 vCPUs (AMD EPYC).", "relaxations with a learned potential, and not DFT (102 atoms): 33 s on one shared H100.", "rev-vdW-DF2 relaxation of a slab, 6 runs (90 to 102 atoms): 40 to 494 s each on 16 vCPUs (AMD EPYC, Intel Xeon).", "rev-vdW-DF2 single point on a slab, with a search for lower electronic states, 3 runs (90 to 102 atoms): 27 to 255 s each on 16 vCPUs (AMD EPYC).", "r²SCAN+rVV10 single point on a slab, with a search for lower electronic states, 2 runs (90 to 102 atoms): 126 to 179 s each on 16 vCPUs (AMD EPYC).", "optB88-vdW single point on a slab, with a search for lower electronic states, 2 runs (90 to 102 atoms): 44 to 52 s each on 16 vCPUs (AMD EPYC).", "RPBE single point on a slab, with a search for lower electronic states, 2 runs (90 to 102 atoms): 29 to 44 s each on 16 vCPUs (AMD EPYC).", "rev-vdW-DF2 force constants of an adsorbate by finite differences in the DFT code, 2 runs (102 atoms): 456 to 530 s each on 16 vCPUs (AMD EPYC)."]}